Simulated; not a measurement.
{"formula": "Sc13Co2", "space_group": "P-1", "property": "orbital make-up of the electronic states", "method": {"name": "r²SCAN, with Löwdin's projections of the states", "program": "our DFT code", "known_error": "In our tests on 61 crystals, our DFT code and VASP agreed within 0.05 eV on a centre and 1 point on a share nine times in ten, but another choice of orbitals often changes a share by 10 to 60% of itself, and typically moves a centre by 0.1 eV, or by 0.3 for an early metal's d and 0.7 for a metal's p."}, "notes": ["Our DFT code projects the states on free atoms' orbitals, made orthogonal by Löwdin's method, and our own script averages over energy, so counts and shares are approximate.", "A shell's centre is the mean energy of the middle 80% of its filled states, over all its element's atoms, and its marks are the means around their 10% and 90% points. Its count includes its share of the bonds, so a formally empty shell has one too.", "Energies are from the Fermi level, and states are counted down to −12 eV, or −17 for Sc 3d. A shell may have gaps between its marks, so its centre is a mean and needn't be a level. Weight in a distant band can pull a mark far out, and the centre too.", "Densities of states are of both spins, and are converged to about 5%, except beside narrow peaks and in dips. Those at the Fermi level are averaged over about 0.1 eV, so beside a steep edge they take in its tail.", "The rest of the states lies in shells that aren't named, such as most elements' outer s, or in no orbital, as between the atoms. Most metals' empty p shells aren't projected on, so their neighbours' counts and shares take in part of that weight.", "The d shell of Sc is wide enough to take in part of the neighbours' states, so its weight in the filled states and at the Fermi level can be too high.", "The remaining notes are on the crystal's structure and ground state.", "r²SCAN puts the magnetic metals Cr, Fe and Co too low in energy beside many of their compounds, so one that has been made can seem unstable, most of all where that element is among its competing phases.", "r²SCAN can give a metal moments that are too large, or that the real one lacks, and can choose the wrong order."], "values": {"filled_shells": {"Sc 3d": {"electrons_per_atom": 1.9, "centre_eV": -1.18, "lower_mark_eV": -2.5, "upper_mark_eV": -0.2}, "Co 3d": {"electrons_per_atom": 8.0, "centre_eV": -2.16, "lower_mark_eV": -2.5, "upper_mark_eV": -1.6}}, "states_at_the_fermi_level_per_eV_per_atom": 0.93, "mean_states_per_eV_per_atom_in_ranges_from_the_fermi_level": {"−1.5 to 0 eV": 0.93, "−0.3 to 0 eV": 1.0, "0 to 0.3 eV": 1.02, "0 to 1.5 eV": 1.51}, "shares_at_the_fermi_level_percent": {"Sc 3d": 79, "Co 3d": 5, "the rest": 16}, "states_at_the_fermi_level_per_eV_per_atom_of_its_element": {"Sc 3d": 0.85, "Co 3d": 0.34}}, "structure": {"cell": {"a": 5.783, "b": 7.466, "c": 8.873, "alpha": 65.12, "beta": 88.86, "gamma": 82.34}, "sites": [["Sc", "1a", 0, 0, 0], ["Sc", "2i", 0.055, 0.5178, 0.3161], ["Sc", "2i", 0.17, 0.0655, 0.6095], ["Sc", "2i", 0.2292, 0.6167, 0.939], ["Sc", "2i", 0.3088, 0.1568, 0.2278], ["Sc", "2i", 0.4118, 0.6725, 0.5596], ["Sc", "2i", 0.4411, 0.2309, 0.8517], ["Co", "2i", 0.1977, 0.8284, 0.2845]], "relaxed_in": "r²SCAN", "starting_structure": "a calculated one from the Alexandria database"}, "ground_state": {"method": "r²SCAN", "program": "our DFT code", "energy_above_hull_meV_per_atom": 71, "magnetic_order": "antiferromagnetic"}, "notes_on_the_results": {"notes": ["Within 1.5 eV of the Fermi level the density of states, per eV and atom and averaged over about 0.1 eV, is highest (1.85) at +1.20 eV. Within 1.5 eV of the Fermi level it is lowest (0.78) at −1.10 eV."]}, "run_times": {"this_property": ["Our DFT code, r²SCAN single point with density of states (30 atoms, 90 k-points, 432-point k-mesh for the density of states, spin-polarised): 16 min on 16 vCPUs (Intel Xeon)."]}}